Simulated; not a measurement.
{"formula": "Nb1.5Fe0.5O5", "space_group": "C2/c", "property": "random alloy", "of": {"alloy": "(Nb1-xFex)2O5", "x": 0.25}, "method": {"name": "r²SCAN on a special quasirandom cell of 56 atoms, at 0 K and without the entropy of mixing; the gap is HSE06's without spin–orbit coupling, from that cell's highest filled level to its lowest empty one", "program": "The DFT code, and icet 4.0 for the arrangement", "known_error": "In our tests on 44 magnetic insulators of 3d metals, HSE06 missed the measured gap, mostly an edge of absorption, by 0.7 eV on average, and was usually too wide."}, "notes": ["The gap is that of one small arrangement, whose outermost levels may lie on a few atoms, so it can differ in a larger cell.", "Without a U, r²SCAN's gap in a compound with moments on an open d shell can be several times too narrow, or missing.", "HSE06 can hold up the moments of an open d shell, and open a false gap in a compound that is really a metal, or make a real gap far too wide.", "r²SCAN can choose the wrong magnetic order for an end member, or give one to a crystal that really has none.", "The cell holds only 4 Fe atoms, so it is a rough stand-in for a random alloy.", "The distances are means over each shared site's 6 nearest atoms.", "Our list of phases has no other structure of this formula, so none was compared."], "values": {"band_gap_eV": 1.85, "mixing_energy_meV_per_atom": 43.2, "interaction_parameter_eV_per_shared_site": 0.806, "formation_energy_eV_per_atom": -2.379, "net_spin_moment_μB_per_atom": null, "mean_sizes_of_spin_moments_in_atomic_spheres_μB": {"Fe": 1.96, "O": 0.06}, "density_g_per_cm3": 5.19, "volume_Å3_per_atom": 11.3, "volume_above_vegards_law_percent": 0.4, "mean_nearest_neighbour_distances_Å": {"Nb–O": 2.0, "Fe–O": 1.88}}, "structure": {"cell": {"a": 12.524, "b": 4.804, "c": 5.429, "beta": 104.47}, "sites": [[{"Nb": 0.75, "Fe": 0.25}, "8f", 0.1407, 0.2442, 0.2587], ["O", "4e", 0, 0.1014, 0.25], ["O", "8f", 0.1079, 0.4408, 0.9729], ["O", "8f", 0.2048, 0.0738, 0.6276]], "relaxed_in": "r²SCAN", "starting_structure": "one between the relaxed Nb2O5 and Fe2O5, both begun in the structure of Nb2O5, which is a measured one from the Crystallography Open Database"}, "ground_state": {"method": "r²SCAN", "program": "dft", "energy_above_hull_meV_per_atom": 93}, "notes_on_the_results": {"notes": ["By a learned potential, Fe2O5 would distort in this structure and gain 127 meV per atom. Its energy and volume leave that out, while the alloy's cell was free to distort, so the mixing energy may be too low, and the departure from Vegard's law may be the distortion's.", "Among measured and predicted phases the hull is of Nb2O5 (C2/c), FeNbO4 (C2/m) and solid O2 (C2/m), and lies 50 meV per atom below the end members in this structure, from which the mixing energy is taken.", "The cell's spins were started in the antiferromagnetic order that was found for Fe2O5. No other start was tried, so a lower state may exist, and a real alloy's spins may be disordered. The mixing energy is taken from each end member's own lowest state, which for Nb2O5 has no moments.", "The cell's net moment of 0.11 μB per atom doesn't count as a value, since it depends on how this one arrangement shares the atoms between the two directions of spin.", "The structure is the supercell's average, in Nb2O5's symmetry, and the atoms lie up to 0.25 Å from its sites. A learned potential took the relaxation's first steps, and DFT finished it.", "The formation energy is relative to ferromagnetic bcc Fe, bcc Nb and O₂ molecules.", "The FeNbO₄ on the hull lies 3 meV per atom below a measured form, which is in space group P2/c (COD 2002235)."]}, "run_times": {"this_property": ["r²SCAN single point, 13 runs (14 atoms): from 6 s (72 k-points, light settings) to 76 s (72 k-points, spin-polarised, light settings) on 4 vCPUs, summing to 7.6 min.", "r²SCAN single point, 30 runs (spin-polarised): from 14 s (14 atoms, 72 k-points, light settings) to 9.3 min (56 atoms, 64 k-points) on 16 vCPUs, summing to 33 min.", "r²SCAN relaxation, 11 runs: from 13 s (14 atoms, 60 k-points, 8 steps) to 9.3 min (56 atoms, 36 k-points, spin-polarised, 4 steps) on 16 vCPUs, summing to 30 min.", "r²SCAN single point with band energies, 5 runs: from 12 s (14 atoms, 60 k-points, bands at 135 k-points) to 14 min (56 atoms, 64 k-points, bands at 76 k-points, spin-polarised) on 16 vCPUs, summing to 29 min.", "r²SCAN single point with band energies, 2 runs (14 atoms, 60 k-points): 7 s (bands at 27 k-points) and 8 s (bands at 42 k-points) on 4 vCPUs (AMD EPYC).", "The learned potential PET-OMat, first guess at the structure, which DFT may not use (14 atoms): 13 s on 4 vCPUs (AMD EPYC).", "The learned potential PET-OMat, relaxations of the shaken end members, with the choice of their supercell (56 atoms): 2.2 min on 4 vCPUs (AMD EPYC).", "icet and the learned potential PET-OMat, search for a special quasirandom structure, and its relaxation to start DFT from (56 atoms): 89 s on 4 vCPUs (AMD EPYC).", "r²SCAN relaxation, unconverged, 2 runs (56 atoms, 36 k-points, spin-polarised, 6 steps): 16 to 22 min each on 16 vCPUs (Intel Xeon).", "HSE06 single point with band energies (56 atoms, 12 k-points, bands at 3 k-points, spin-polarised): 41 min on 32 vCPUs (Intel Xeon).", "Together these used 57 vCPU-hours.", "Its runs, timed or not, include those on its pure end members."]}}